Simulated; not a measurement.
{"formula": "Cu3VSe4", "space_group": "P-43m", "property": "point defect", "of": {"defect": "interstitial H"}, "method": {"name": "r²SCAN supercell at one k-point, searched from several starting structures in PBEsol, corrected for its size, and set against HSE06's band edges", "program": "VASP 6.6.1, with our DFT code for the band edges and the permittivity, and pydefect 0.10.1 for the correction", "known_error": "This sort of defect wasn't checked systematically, but donors' levels deeper than 0.1 eV were 0.4 eV from measured ones on average, and anion vacancies' 0.6 eV; formation energies were 0.5 eV off for Schottky and Frenkel pairs, nearly all in halides, and a like calculation of neutral oxygen vacancies was 0.8 eV off."}, "notes": ["Charges from +1 to −1 were calculated, in a supercell of 48 atoms whose images lie 9.7 Å apart. There, at one mean-value k-point, away from Γ, VASP relaxed ten defect structures with PBEsol, and then, with r²SCAN, the best at each charge that the defect held. A relaxation stops, often at its first step in the second functional, once it is predicted to gain under 4 meV more in the first or 8 meV in the second, and that gain is counted. One that runs out of steps may have up to 50 meV left. The size correction (after Kumagai and Oba) uses a static permittivity of 8.1.", "H₂ is taken as no richer than at 1000 K and 1 bar, and all else is at 0 K.", "Only its likeliest places were calculated, so a lower one may have been missed. Only the nearest neighbours are listed, so longer bonds may be left out.", "The remaining notes are on the crystal's structure and ground state.", "r²SCAN puts Cu's and Ag's filled d levels too high, so such a compound's gap is typically 0.6 to 1.1 eV too narrow, and can close."], "caution": "Some of these results are doubtful; see the notes after them.", "values": {"host_band_gap_eV": 1.73, "stable_charges": [1, 0, -1], "transition_levels": [{"charges": "+1/0", "above_valence_band_eV": 0.76, "below_conduction_band_eV": 0.97}, {"charges": "0/-1", "above_valence_band_eV": 1.31, "below_conduction_band_eV": 0.42}], "formation_energy_with_fermi_level_at_valence_band_top_eV": {"+1": 1.24, "0": 2.0, "-1": 3.31}, "formation_energy_with_fermi_level_in_mid_gap_eV": 2.0, "growth_for_these_energies": {"favours_the_defect": "most", "chemical_potentials_from_elements_at_0_K_eV": {"H": -0.71}, "in_equilibrium_with": ["H₂ gas at 1000 K and 1 bar"]}, "unpaired_electrons": {"+1": 0, "0": 1, "-1": 0}, "capture_of_a_carrier": {"charge_before": 1, "captures": "electron", "zero_phonon_line_eV": 0.97, "relaxation_energy_eV": 0.1, "mean_phonon_energy_meV": 61, "huang_rhys_factor": null, "classical_barrier_to_nonradiative_capture_eV": 1.87, "emission_peak_if_radiative_eV": 0.87, "emission_width_at_300_K_eV": 0.2}}, "structure": {"cell": {"a": 5.582}, "sites": [["Cu", "3c", 0, 0.5, 0.5], ["V", "1b", 0.5, 0.5, 0.5], ["Se", "4e", 0.2573, 0.2573, 0.2573]], "relaxed_in": "r²SCAN", "starting_structure": "a calculated one from the Materials Project"}, "ground_state": {"method": "r²SCAN", "program": "our DFT code", "energy_above_hull_meV_per_atom": 0, "magnetic_order": "none"}, "notes_on_the_results": {"notes": ["Aligned by the mean electrostatic potential, HSE06's valence-band top lies 0.46 eV below r²SCAN's, and its conduction-band bottom 0.27 eV above r²SCAN's, whose gap is 0.99 eV with the supercell's settings. Unless it is said below, a deep level stays put while those edges move, so its depth changes by that edge's shift.", "At a charge of +1, it has 1 Se at 1.55 Å and 1 Cu at 1.66 Å. At a charge of 0, with one unpaired electron and 77% of the atoms' spin on one V, it has 1 Se at 1.58 Å and 1 Cu at 1.72 Å. At a charge of −1, it has 1 V at 1.64 Å.", "At a charge of +1 the defect can capture an electron from the conduction-band bottom, which frees 0.97 eV. The atoms then move, by 1.6 amu^½ Å in mass-weighted distance, and give 0.10 eV to phonons, so the emission peaks at 0.87 eV. By the forces that set off that motion, the phonons' mean energy is 61 meV, and so the Huang–Rhys factor is 1.7. That makes the band 0.19 eV wide at half its height in the cold, and 0.20 eV at 300 K. The two states' parabolas cross 1.9 eV up, which is the classical barrier to capture without light. Any error in HSE06's gap passes into these energies. Stiff modes rule the phonons' mean energy, and far softer ones the atoms' motion, so that Huang–Rhys factor can't be trusted. In our tests in GaN, this method's emission peaks were 0.15 to 0.9 eV too low."]}, "run_times": {"this_property": ["Our DFT code, r²SCAN single point (8 atoms, 54 k-points): 7 s on 4 vCPUs (AMD EPYC).", "Our DFT code, HSE06 single point with band energies (8 atoms, 5×5×5 k-mesh, bands at 4 k-points): 63 s on 16 vCPUs (AMD EPYC).", "Our DFT code, r²SCAN single point with band energies (8 atoms, 108 k-points, bands at 4 k-points): 13 s on 4 vCPUs (Intel Xeon).", "Our DFT code, r²SCAN DFPT Γ-point phonons, permittivity and Born charges with their ground state (8 atoms, 128 k-points, further k-points of its own for the field's response): 59 s on 4 vCPUs (AMD EPYC 9R45).", "pydefect, finite-size charge corrections, 11 runs: 3 to 4 s each on 4 vCPUs (AMD EPYC), summing to 35 s.", "Its runs, timed or not, include those on the perfect crystal, and any on an element, but not those behind its hull of competing phases."]}}